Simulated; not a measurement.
{"formula": "RbCaHgCl5", "space_group": "C2/c", "property": "orbital make-up of the electronic states", "method": {"name": "r²SCAN+rVV10, with Löwdin's projections of the states", "program": "our DFT code", "known_error": "In our tests on 61 crystals, our DFT code and VASP agreed within 0.05 eV on a centre and 1 point on a share nine times in ten, but another choice of orbitals often changes a share by 10 to 60% of itself, and typically moves a centre by 0.1 eV, or by 0.3 for an early metal's d and 0.7 for a metal's p."}, "notes": ["Our DFT code projects the states on free atoms' orbitals, made orthogonal by Löwdin's method, and our own script averages over energy, so counts and shares are approximate.", "A shell's centre is the mean energy of the middle 80% of its filled states, over all its element's atoms, and its marks are the means around their 10% and 90% points. Its count includes its share of the bonds, so a formally empty shell has one too.", "Energies are from the valence-band top, and states are counted down to −17 eV. A shell may have gaps between its marks, so its centre is a mean and needn't be a level. Weight in a distant band can pull a mark far out, and the centre too.", "The shares of the highest filled and the lowest empty state are means over any states that are degenerate with them. Those within 0.3 eV can differ, since a flatter band nearby can outweigh that state.", "The empty d shell of Ca is projected on for the shares, and not for the counts.", "The d shell of Ca is wide enough to take in part of the neighbours' states, so its weight in the filled states can be too high.", "These states are calculated without spin–orbit coupling, which would split Hg 5d and Rb 4p.", "The remaining notes are on the crystal's structure and ground state.", "The gap of a halide in r²SCAN+rVV10 is typically 25 to 35% too narrow, by our tests."], "caution": "Some of these results are doubtful; see the notes after them.", "structure": {"cell": {"a": 8.839, "b": 12.113, "c": 9.805, "beta": 111.01}, "sites": [["Rb", "4e", 0, 0.3457, 0.25], ["Ca", "4a", 0, 0, 0], ["Hg", "4e", 0, 0.6822, 0.25], ["Cl", "4e", 0, 0.0796, 0.25], ["Cl", "8f", 0.1178, 0.2074, 0.5975], ["Cl", "8f", 0.1836, 0.4365, 0.9554]], "relaxed_in": "r²SCAN+rVV10", "starting_structure": "a calculated one from the Alexandria database"}, "values": {"filled_shells": {"Rb 4p": {"electrons_per_atom": 6.0, "centre_eV": -8.35, "lower_mark_eV": -8.4, "upper_mark_eV": -8.3}, "Hg 5d": {"electrons_per_atom": 10.0, "centre_eV": -4.97, "lower_mark_eV": -5.2, "upper_mark_eV": -2.8}, "Cl 3p": {"electrons_per_atom": 5.7, "centre_eV": -1.09, "lower_mark_eV": -2.8, "upper_mark_eV": -0.3}}, "shares_within_0.3_eV_of_the_valence_band_top_percent": {"Cl 3p": 92, "Hg 5d": 6, "Ca 3d": 1, "the rest": 1}, "shares_within_0.3_eV_of_the_conduction_band_bottom_percent": {"Cl 3p": 26, "Ca 3d": 3, "the rest": 70}, "shares_of_the_highest_filled_state_percent": {"Cl 3p": 91, "Hg 5d": 8, "the rest": 1}, "shares_of_the_lowest_empty_state_percent": {"Cl 3p": 22, "Ca 3d": 4, "the rest": 74}}, "ground_state": {"method": "r²SCAN+rVV10", "program": "our DFT code", "energy_above_hull_meV_per_atom": 48, "magnetic_order": "none"}, "notes_on_the_results": {"notes": ["The highest energy at which Rb 4p holds most of the states is −8.31 eV, and the next band begins 3.05 eV above that.", "The rest of the states lies in shells that aren't named, such as most elements' outer s, or in no orbital, as between the atoms. At the conduction-band bottom it is so large that the named shells are a poor description. Most metals' empty p shells aren't projected on, so their neighbours' counts and shares take in part of that weight."]}, "run_times": {"this_property": ["Our DFT code, r²SCAN+rVV10 single point with density of states, 2 runs (16 atoms, 48 k-points, 384-point k-mesh for the density of states): 22 to 55 s each on 16 vCPUs.", "Of these, the runs added for the analysis of the shells (methods run: r²SCAN+rVV10) used 15 vCPU-minutes.", "Of these, the runs added for the analysis of the band edges (methods run: r²SCAN+rVV10) used 5.9 vCPU-minutes.", "A calculation may also rest on runs that weren't added for it."]}}